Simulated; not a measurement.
{"formula": "BaAu3Ga4", "space_group": "P4/mmm", "property": "orbital make-up of the electronic states", "method": {"name": "r²SCAN, with Löwdin's projections of the states", "program": "our DFT code", "known_error": "In our tests on 61 crystals, our DFT code and VASP agreed within 0.05 eV on a centre and 1 point on a share nine times in ten, but another choice of orbitals often changes a share by 10 to 60% of itself, and typically moves a centre by 0.1 eV, or by 0.3 for an early metal's d and 0.7 for a metal's p."}, "notes": ["Our DFT code projects the states on free atoms' orbitals, made orthogonal by Löwdin's method, and our own script averages over energy, so counts and shares are approximate.", "A shell's centre is the mean energy of the middle 80% of its filled states, over all its element's atoms, and its marks are the means around their 10% and 90% points. Its count includes its share of the bonds, so a formally empty shell has one too.", "Energies are from the Fermi level, and states are counted down to −12 eV, or −17 for Ba 5p, Ga 4s and Ga 4p. A shell may have gaps between its marks, so its centre is a mean and needn't be a level. Weight in a distant band can pull a mark far out, and the centre too.", "Densities of states are of both spins, and are converged to about 5%, except beside narrow peaks and in dips. Those at the Fermi level are averaged over about 0.1 eV, so beside a steep edge they take in its tail.", "The rest of the states lies in shells that aren't named, such as most elements' outer s, or in no orbital, as between the atoms. Most metals' empty p shells aren't projected on, so their neighbours' counts and shares take in part of that weight.", "The empty d shell of Ba is projected on for the shares, and not for the counts.", "The d shell of Ba is wide enough to take in part of the neighbours' states, so its weight at the Fermi level can be too high.", "These states are calculated without spin–orbit coupling, which would split Au 5d and Ba 5p."], "structure": {"cell": {"a": 4.516, "c": 8.448}, "sites": [["Ba", "1a", 0, 0, 0], ["Au", "1b", 0, 0, 0.5], ["Au", "2h", 0.5, 0.5, 0.1716], ["Ga", "4i", 0, 0.5, 0.3328]], "relaxed_in": "r²SCAN", "starting_structure": "a calculated one from the Alexandria database"}, "values": {"filled_shells": {"Ba 5p": {"electrons_per_atom": 6.0, "centre_eV": -13.55, "lower_mark_eV": -13.7, "upper_mark_eV": -12.7}, "Au 5d": {"electrons_per_atom": 9.6, "centre_eV": -5.13, "lower_mark_eV": -6.4, "upper_mark_eV": -3.7}, "Ga 4s": {"electrons_per_atom": 1.4, "centre_eV": -6.04, "lower_mark_eV": -9.3, "upper_mark_eV": -1.2}, "Ga 4p": {"electrons_per_atom": 2.2, "centre_eV": -3.6, "lower_mark_eV": -8.1, "upper_mark_eV": -0.5}}, "states_at_the_fermi_level_per_eV_per_atom": 0.37, "mean_states_per_eV_per_atom_in_ranges_from_the_fermi_level": {"−1.5 to 0 eV": 0.42, "−0.3 to 0 eV": 0.39, "0 to 0.3 eV": 0.36, "0 to 1.5 eV": 0.35}, "shares_at_the_fermi_level_percent": {"Ga 4p": 52, "Ba 5d": 15, "Ga 4s": 10, "Au 5d": 8, "the rest": 15}, "states_at_the_fermi_level_per_eV_per_atom_of_its_element": {"Ba 5d": 0.44, "Au 5d": 0.08, "Ga 4s": 0.072, "Ga 4p": 0.38}}, "ground_state": {"method": "r²SCAN", "program": "our DFT code", "energy_above_hull_meV_per_atom": 0, "magnetic_order": "none"}, "notes_on_the_results": {"notes": ["Within 1.5 eV of the Fermi level the density of states, per eV and atom and averaged over about 0.1 eV, is highest (0.51) at −1.25 eV. It stays above half of that from −1.78 to +1.33 eV, which reaches beyond those 1.5 eV. Within 1.5 eV of the Fermi level it is lowest (0.20) at +1.45 eV."]}, "run_times": {"this_property": ["Our DFT code, r²SCAN single point with density of states, 2 runs (8 atoms, 320 k-points, 1,800-point k-mesh for the density of states): 13 s each on 16 vCPUs (AMD EPYC).", "Of these, the runs added for the analysis of the shells (methods run: r²SCAN) used 3.5 vCPU-minutes.", "Of these, the runs added for the analysis of the Fermi level (methods run: r²SCAN) used 3.5 vCPU-minutes.", "A calculation may also rest on runs that weren't added for it."]}}